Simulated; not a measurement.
{"formula": "C10H6Br4Cl2CoN2", "space_group": "P-4b2", "property": "orbital make-up of the electronic states", "method": {"name": "r²SCAN+rVV10, with Löwdin's projections of the states", "program": "our DFT code", "known_error": "In our tests on 61 crystals, our DFT code and VASP agreed within 0.05 eV on a centre and 1 point on a share nine times in ten, but another choice of orbitals often changes a share by 10 to 60% of itself, and typically moves a centre by 0.1 eV, or by 0.3 for an early metal's d and 0.7 for a metal's p."}, "notes": ["Our DFT code projects the states on free atoms' orbitals, made orthogonal by Löwdin's method, and our own script averages over energy, so counts and shares are approximate.", "A shell's centre is the mean energy of the middle 80% of its filled states, over all its element's atoms, and its marks are the means around their 10% and 90% points. Its count includes its share of the bonds, so a formally empty shell has one too.", "Energies are from the valence-band top, and states are counted down to −12 eV. A shell may have gaps between its marks, so its centre is a mean and needn't be a level. Weight in a distant band can pull a mark far out, and the centre too.", "The shares of the highest filled and the lowest empty state are means over any states that are degenerate with them. Those within 0.3 eV can differ, since a flatter band nearby can outweigh that state.", "The rest of the states lies in shells that aren't named, such as most elements' outer s, or in no orbital, as between the atoms. Most metals' empty p shells aren't projected on, so their neighbours' counts and shares take in part of that weight.", "These states are calculated without spin–orbit coupling, which would split Br 4p.", "The remaining notes are on the crystal's structure and ground state.", "Without a U, the gap in r²SCAN+rVV10 of a compound with moments on an open d shell can be several times too narrow.", "r²SCAN+rVV10 can choose the wrong magnetic order, or give one to a crystal that really has none."], "caution": "Some of these results are doubtful; see the notes after them.", "values": {"filled_shells": {"Co 3d": {"electrons_per_atom": 7.3, "centre_eV": -1.97, "lower_mark_eV": -4.2, "upper_mark_eV": 0.0}, "C 2p": {"electrons_per_atom": 2.7, "centre_eV": -5.94, "lower_mark_eV": -10.6, "upper_mark_eV": -1.9}, "N 2p": {"electrons_per_atom": 3.5, "centre_eV": -5.21, "lower_mark_eV": -9.8, "upper_mark_eV": -2.3}, "H 1s": {"electrons_per_atom": 0.7, "centre_eV": -6.8, "lower_mark_eV": -10.5, "upper_mark_eV": -4.1}, "Br 4p": {"electrons_per_atom": 5.0, "centre_eV": -3.02, "lower_mark_eV": -6.2, "upper_mark_eV": -1.4}, "Cl 3p": {"electrons_per_atom": 5.6, "centre_eV": -2.44, "lower_mark_eV": -4.2, "upper_mark_eV": -1.0}}, "shares_within_0.3_eV_of_the_valence_band_top_percent": {"Co 3d": 80, "Cl 3p": 13, "C 2p": 2, "N 2p": 2, "Br 4p": 1, "the rest": 2}, "shares_within_0.3_eV_of_the_conduction_band_bottom_percent": {"Co 3d": 92, "Cl 3p": 3, "C 2p": 2, "the rest": 2}, "shares_of_the_highest_filled_state_percent": {"Co 3d": 81, "Cl 3p": 14, "C 2p": 3, "the rest": 1}, "shares_of_the_lowest_empty_state_percent": {"Co 3d": 92, "Cl 3p": 3, "C 2p": 2, "N 2p": 1, "the rest": 2}}, "structure": {"cell": {"a": 13.712, "c": 3.686}, "sites": [["Co", "2c", 0, 0.5, 0], ["C", "4g", 0.2445, 0.7445, 0], ["C", "8i", 0.0908, 0.298, 0.1132], ["C", "8i", 0.1616, 0.2258, 0.1199], ["N", "4g", 0.3886, 0.8886, 0], ["H", "4g", 0.1887, 0.6887, 0], ["H", "8i", 0.0171, 0.2843, 0.2037], ["Br", "8i", 0.1003, 0.8696, 0.7038], ["Cl", "4h", 0.0845, 0.5845, 0.5]], "relaxed_in": "r²SCAN+rVV10", "starting_structure": "a measured one from the Crystallography Open Database"}, "ground_state": {"method": "r²SCAN+rVV10", "program": "our DFT code", "energy_above_hull_meV_per_atom": 264, "magnetic_order": "antiferromagnetic"}, "notes_on_the_results": {"notes": ["What a shell has below the lowest energy that is counted, as in the 2s bands of N, O and F, is left out, so its count can be short. That limit may run through a band here, so the marks and centres of C 2p and H 1s may depend on it.", "The remaining notes are on the crystal's structure and ground state.", "In its magnetic order, a distortion strains the crystal by up to 0.3% and shifts atoms by up to 0.03 Å, which is averaged out in the structure that is given."]}, "run_times": {"this_property": ["Our DFT code, r²SCAN+rVV10 single point with density of states (100 atoms, 48 k-points, 256-point k-mesh for the density of states, spin-polarised): 30 min on 16 vCPUs (AMD EPYC)."]}}